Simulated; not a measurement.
{"formula": "Li2TlScI6", "space_group": "R3", "property": "orbital make-up of the electronic states", "method": {"name": "r²SCAN+rVV10, with Löwdin's projections of the states", "program": "our DFT code", "known_error": "In our tests on 61 crystals, our DFT code and VASP agreed within 0.05 eV on a centre and 1 point on a share nine times in ten, but another choice of orbitals often changes a share by 10 to 60% of itself, and typically moves a centre by 0.1 eV, or by 0.3 for an early metal's d and 0.7 for a metal's p."}, "notes": ["Our DFT code projects the states on free atoms' orbitals, made orthogonal by Löwdin's method, and our own script averages over energy, so counts and shares are approximate.", "A shell's centre is the mean energy of the middle 80% of its filled states, over all its element's atoms, and its marks are the means around their 10% and 90% points. Its count includes its share of the bonds, so a formally empty shell has one too.", "Energies are from the valence-band top, and states are counted down to −17 eV. A shell may have gaps between its marks, so its centre is a mean and needn't be a level. Weight in a distant band can pull a mark far out, and the centre too.", "The shares of the highest filled and the lowest empty state are means over any states that are degenerate with them. Those within 0.3 eV can differ, since a flatter band nearby can outweigh that state.", "The rest of the states lies in shells that aren't named, such as most elements' outer s, or in no orbital, as between the atoms. Most metals' empty p shells aren't projected on, so their neighbours' counts and shares take in part of that weight.", "The d shell of Sc is wide enough to take in part of the neighbours' states, so its weight in the filled states can be too high.", "These states are calculated without spin–orbit coupling, which would split I 5p and Tl 6p.", "The remaining notes are on the crystal's structure and ground state.", "The gap of a halide in r²SCAN+rVV10 is typically 25 to 35% too narrow, by our tests.", "With spin–orbit coupling a gap in r²SCAN+rVV10 is usually too narrow, so it needn't be nearer the real one than the gap without."], "values": {"filled_shells": {"Tl 6s": {"electrons_per_atom": 2.0, "centre_eV": -3.96, "lower_mark_eV": -5.0, "upper_mark_eV": -0.2}, "Tl 6p": {"electrons_per_atom": 1.0, "centre_eV": null, "lower_mark_eV": null, "upper_mark_eV": -1.1}, "Sc 3d": {"electrons_per_atom": 1.6, "centre_eV": null, "lower_mark_eV": null, "upper_mark_eV": -1.1}, "I 5p": {"electrons_per_atom": 5.4, "centre_eV": -1.81, "lower_mark_eV": -3.2, "upper_mark_eV": -0.7}}, "shares_within_0.3_eV_of_the_valence_band_top_percent": {"I 5p": 78, "Tl 6s": 17, "Sc 3d": 3, "Tl 6p": 1, "the rest": 2}, "shares_within_0.3_eV_of_the_conduction_band_bottom_percent": {"Sc 3d": 86, "I 5p": 8, "Tl 6p": 2, "the rest": 3}, "shares_of_the_highest_filled_state_percent": {"I 5p": 81, "Tl 6s": 16, "Sc 3d": 1, "the rest": 2}, "shares_of_the_lowest_empty_state_percent": {"Sc 3d": 86, "Tl 6p": 6, "I 5p": 3, "the rest": 4}}, "structure": {"cell": {"a": 7.591, "c": 21.083}, "sites": [["Li", "3a", 0, 0, 0], ["Li", "3a", 0, 0, 0.4878], ["Tl", "3a", 0, 0, 0.1858], ["Sc", "3a", 0, 0, 0.6712], ["I", "9b", 0.0088, 0.609, 0.253], ["I", "9b", 0.0136, 0.3372, 0.41]], "relaxed_in": "r²SCAN+rVV10", "starting_structure": "a calculated one from the Alexandria database"}, "ground_state": {"method": "r²SCAN+rVV10", "program": "our DFT code", "energy_above_hull_meV_per_atom": 46, "magnetic_order": "none"}, "notes_on_the_results": {"notes": ["Part of Tl 6p lies far down, among the s bands, which pull its lower mark down to −12.0 eV, and can pull its centre too, which comes out at −3.87 eV, so neither is given as a value.", "Part of Sc 3d lies far down, among the s bands, which pull its lower mark down to −7.0 eV, and can pull its centre too, which comes out at −2.17 eV, so neither is given as a value."]}, "run_times": {"this_property": ["Our DFT code, r²SCAN+rVV10 single point with density of states (10 atoms, 4×4×4 k-mesh, 9×9×9 k-mesh for the density of states): 67 s on 16 vCPUs (Intel Xeon)."]}}